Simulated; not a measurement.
{"formula": "La3CoIn", "space_group": "C2/m", "property": "magnetic ground state among collinear orders", "method": {"name": "r²SCAN", "program": "dft", "known_error": "On metals of V to Ni other than oxides and halides in our tests, it told rightly whether a magnet has a net moment or is an antiferromagnet in 82 of 96, made strong magnets' net moments 14% too large on average, and gave moments to 13 of 22 that have no magnetic order. Its competing phases and elements may have used any of our builds. Put on one zero, their energies agreed within 0.13 meV per atom in nine of ten, but about one magnetic run in fifty ended in another state."}, "notes": ["r²SCAN puts the magnetic metals Cr, Fe and Co too low in energy beside many of their compounds, so one that has been made can seem unstable, most of all where that element is among its competing phases."], "caution": "Some of these results are doubtful; see the notes after them.", "values": {"magnetic_order": "none", "kind_of_order_is_decided_in_this_method": true, "net_moment_μB_per_formula_unit": 0.0}, "structure": {"cell": {"a": 12.322, "b": 5.672, "c": 9.468, "beta": 114.45}, "sites": [["La", "4i", 0.0878, 0, 0.2244], ["La", "4i", 0.1635, 0, 0.656], ["La", "4i", 0.3675, 0, 0.0929], ["Co", "4i", 0.126, 0, 0.9343], ["In", "4i", 0.3991, 0, 0.5445]], "relaxed_in": "r²SCAN", "starting_structure": "a calculated one from the Alexandria database"}, "ground_state": {"method": "r²SCAN", "program": "dft", "energy_above_hull_meV_per_atom": 93}, "notes_on_the_results": {"notes": ["Another structure of this formula, one built by analogy with a form of La₃CoTl, in space group P6_3/mmc, lies 92 meV per atom below the crystal.", "No lower state came from starting with parallel or opposed spins."]}}